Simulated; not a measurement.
{"material": "Au(001) on Al-ended AlB₂(10−14) (aluminium diboride structure)", "family": "metal films on ceramics with which they would react", "design": {"metal": "Au(001)", "substrate": "AlB2(10-14):Al"}, "interface": "Au(001) on Al-ended AlB₂(10−14) (aluminium diboride structure)", "metal_structure": "fcc", "model": "A clean film on a clean face, at 0 K. It is strained to a common cell with at least six of its atoms to a layer, and never to a smaller one or a multiple of that, even where the two lattices match, so it usually meets the face at many different sites. The work of adhesion is the work to part them, or twice the metal's surface energy if that is less. The contact angle follows from it by the Young–Dupré equation.", "method": "r²SCAN+rVV10 with PAW at 450 eV, in the DFT code. The learned potential PET-MAD searched for the face's reconstruction and the film's placing, and DFT relaxed the lowest that it found, with the ceramic's lower half held and the film's outer layers rigid. There is no dipole correction. Each material's crystal and surface energy, and an insulator's band edges, were calculated once beforehand, and aren't among this design's timed runs.", "check_against_measurements": {"summary": "This method failed its check. On 45 pairs that would react, changes in the work of adhesion were 1.3 J/m² from those of liquid drops, mostly read at second hand, where 0.45 was allowed and predicting none gives 0.94. Under half of the large changes had the right sign. The drops' works were divided by 0.78, for temperature. A real drop lies on the products of its reaction, while this film lies on the unreacted crystal. The angle was not scored, and the height and any barrier are unchecked.", "properties": {}}, "warnings": ["This face's ending names its highest atoms, or an ionic crystal's highest cation, which needn't make up its whole outer plane."], "caution": "Some of these results are doubtful; see the notes after them.", "work_of_adhesion_J_per_m2": 2.79, "work_to_part_J_per_m2": 2.87, "work_to_part_before_sides_relax_J_per_m2": 3.83, "work_to_part_by_PET_MAD_J_per_m2": 2.5, "given_back_as_sides_relax_J_per_m2": {"film": 0.54, "ceramic": 0.42}, "contact_angle_degrees": 0, "metal_surface_energy_J_per_m2": 1.39, "ceramic_surface_energy_mean_of_both_faces_J_per_m2": 1.82, "first_layer_above_highest_ceramic_atom_angstrom": 0.64, "first_layer_to_nearest_ceramic_atom": {"Au–B": {"least_angstrom": 2.2, "mean_angstrom": 2.93, "film_atoms": 12, "film_atoms_near_the_least": 6, "near_means_within_angstrom": 0.35}, "Au–Al": {"least_angstrom": 2.39, "mean_angstrom": 2.63, "film_atoms": 12, "film_atoms_near_the_least": 11, "near_means_within_angstrom": 0.35}}, "in_the_top_angstrom_of_a_cell_of_the_bare_face": "2 Al and 2 B", "area_angstrom2": 97.6, "film_principal_strains": [0.0117, -0.0434], "angle_as_laid_between_film_shortest_in_plane_bond_and_face_shortest_repeat_degrees": 18.3, "k_mesh": [3, 3, 1], "crystals": ["AlB₂ is indexed in P6/mmm, with a = 2.994 Å, c = 3.259 Å, as DFT relaxed it. It started from the Materials Project's entry mp-944, which PET-MAD relaxed first."], "structure_relaxed_by_PET_MAD": {"cell_angstrom": [[4.333, -7.866, 0.0], [10.965, 2.622, 0.0], [0.0, 0.0, 27.346]], "elements": ["B", "B", "B", "B", "B", "B", "Al", "Al", "Al", "B", "B", "B", "B", "B", "B", "Al", "Al", "Al", "B", "B", "B", "B", "B", "B", "Al", "Al", "Al", "B", "B", "B", "B", "B", "B", "Al", "Al", "Al", "B", "B", "B", "B", "B", "B", "Al", "Al", "Al", "B", "B", "B", "B", "B", "B", "Al", "Al", "Al", "B", "B", "B", "B", "B", "B", "Al", "Al", "Al", "B", "B", "B", "B", "B", "B", "Al", "Al", "Al", "B", "B", "B", "B", "B", "B", "Al", "Al", "Al", "B", "B", "B", "B", "B", "B", "Al", "Al", "Al", "B", "B", "B", "B", "B", "B", "Al", "Al", "Al", "Au", "Au", "Au", "Au", "Au", "Au", "Au", "Au", "Au", "Au", "Au", "Au", "Au", "Au", "Au", "Au", "Au", "Au", "Au", "Au", "Au", "Au", "Au", "Au", "Au", "Au", "Au", "Au", "Au", "Au", "Au", "Au", "Au", "Au", "Au", "Au", "Au", "Au", "Au", "Au", "Au", "Au", "Au", "Au", "Au", "Au", "Au", "Au"], "positions_angstrom": [[11.996, -3.642, 5.5], [10.552, -1.02, 5.5], [9.107, 1.602, 5.5], [11.933, -1.969, 5.593], [10.489, 0.654, 5.593], [13.378, -4.591, 5.593], [8.594, -5.518, 5.824], [7.15, -2.896, 5.824], [5.706, -0.274, 5.824], [3.915, -6.386, 6.111], [2.47, -3.764, 6.111], [1.026, -1.142, 6.111], [5.321, -7.32, 6.35], [3.877, -4.698, 6.35], [2.433, -2.076, 6.35], [10.059, -3.001, 6.282], [8.615, -0.379, 6.282], [11.503, -5.623, 6.282], [6.802, -6.506, 6.819], [5.358, -3.884, 6.819], [3.913, -1.261, 6.819], [6.782, -4.808, 7.11], [5.338, -2.186, 7.11], [3.894, 0.436, 7.11], [13.049, -3.064, 7.319], [11.605, -0.442, 7.319], [10.161, 2.18, 7.319], [8.248, -4.002, 7.637], [6.804, -1.379, 7.637], [5.36, 1.243, 7.637], [9.684, -4.919, 7.9], [8.24, -2.297, 7.9], [6.796, 0.325, 7.9], [4.964, -5.809, 8.029], [3.52, -3.187, 8.029], [2.075, -0.565, 8.029], [11.133, -4.122, 8.394], [9.688, -1.499, 8.394], [8.244, 1.123, 8.394], [11.116, -2.422, 8.673], [9.672, 0.2, 8.673], [12.56, -5.044, 8.673], [7.81, -5.951, 8.899], [6.365, -3.329, 8.899], [4.921, -0.707, 8.899], [12.57, -1.62, 9.158], [11.126, 1.002, 9.158], [14.014, -4.242, 9.158], [4.493, -7.778, 9.417], [3.049, -5.156, 9.417], [1.605, -2.534, 9.417], [9.235, -3.456, 9.685], [7.78, -0.841, 9.729], [10.683, -6.08, 9.69], [5.928, -6.988, 9.948], [4.489, -4.368, 9.94], [3.042, -1.742, 9.941], [5.928, -5.285, 10.221], [4.483, -2.661, 10.186], [3.036, -0.035, 10.223], [12.121, -3.582, 10.444], [10.65, -0.976, 10.468], [9.195, 1.652, 10.484], [7.364, -4.494, 10.739], [5.914, -1.872, 10.708], [4.474, 0.759, 10.74], [8.792, -5.412, 11.063], [7.352, -2.794, 10.995], [5.902, -0.165, 10.997], [4.036, -6.329, 11.235], [2.615, -3.708, 11.223], [1.15, -1.076, 11.218], [10.263, -4.606, 11.473], [8.801, -1.991, 11.516], [7.358, 0.624, 11.534], [10.279, -2.903, 11.733], [8.836, -0.268, 11.68], [11.707, -5.505, 11.735], [6.93, -6.426, 12.109], [5.5, -3.776, 12.07], [4.085, -1.176, 12.082], [11.721, -2.097, 12.208], [10.27, 0.514, 12.238], [13.149, -4.713, 12.227], [13.188, -2.999, 12.389], [11.749, -0.379, 12.296], [10.272, 2.233, 12.36], [8.548, -3.776, 12.832], [7.876, -0.808, 13.463], [10.051, -6.512, 12.857], [5.048, -7.454, 12.951], [3.636, -4.817, 13.002], [2.185, -2.213, 12.978], [5.016, -5.776, 13.248], [3.616, -3.134, 13.22], [2.136, -0.52, 13.191], [11.572, -3.839, 13.636], [11.274, -0.626, 14.291], [10.254, 1.979, 14.462], [12.527, -10.511, 15.142], [13.519, -7.884, 15.541], [12.545, -5.113, 15.66], [16.281, -10.257, 15.754], [17.082, -6.625, 15.273], [15.658, -3.826, 15.447], [18.855, -9.056, 15.381], [19.127, -4.826, 14.29], [17.72, -2.209, 14.269], [20.781, -7.35, 14.108], [10.746, -7.58, 15.206], [9.698, -4.965, 14.977], [8.167, -4.463, 17.425], [11.95, -9.51, 17.629], [11.508, -6.728, 17.745], [10.864, -3.961, 17.718], [14.781, -8.919, 17.756], [14.376, -6.019, 17.629], [13.804, -3.179, 17.676], [17.493, -8.106, 17.638], [17.063, -5.158, 17.614], [16.456, -2.234, 17.559], [20.18, -7.334, 17.403], [19.717, -4.574, 17.238], [13.676, -10.608, 19.796], [13.146, -7.767, 19.796], [12.615, -4.927, 19.796], [16.418, -9.952, 19.796], [15.887, -7.112, 19.796], [15.357, -4.271, 19.796], [19.159, -9.297, 19.796], [18.628, -6.456, 19.796], [18.098, -3.616, 19.796], [21.9, -8.641, 19.796], [10.404, -8.423, 19.796], [9.874, -5.582, 19.796], [8.238, -4.49, 21.846], [12.04, -9.515, 21.846], [11.51, -6.675, 21.846], [10.98, -3.834, 21.846], [14.782, -8.86, 21.846], [14.251, -6.019, 21.846], [13.721, -3.179, 21.846], [17.523, -8.204, 21.846], [16.993, -5.364, 21.846], [16.462, -2.523, 21.846], [20.264, -7.549, 21.846], [19.734, -4.708, 21.846]]}, "structure_relaxed_by_DFT": {"cell_angstrom": [[4.333, -7.866, 0.0], [10.965, 2.622, 0.0], [0.0, 0.0, 27.346]], "elements": ["B", "B", "B", "B", "B", "B", "Al", "Al", "Al", "B", "B", "B", "B", "B", "B", "Al", "Al", "Al", "B", "B", "B", "B", "B", "B", "Al", "Al", "Al", "B", "B", "B", "B", "B", "B", "Al", "Al", "Al", "B", "B", "B", "B", "B", "B", "Al", "Al", "Al", "B", "B", "B", "B", "B", "B", "Al", "Al", "Al", "B", "B", "B", "B", "B", "B", "Al", "Al", "Al", "B", "B", "B", "B", "B", "B", "Al", "Al", "Al", "B", "B", "B", "B", "B", "B", "Al", "Al", "Al", "B", "B", "B", "B", "B", "B", "Al", "Al", "Al", "B", "B", "B", "B", "B", "B", "Al", "Al", "Al", "Au", "Au", "Au", "Au", "Au", "Au", "Au", "Au", "Au", "Au", "Au", "Au", "Au", "Au", "Au", "Au", "Au", "Au", "Au", "Au", "Au", "Au", "Au", "Au", "Au", "Au", "Au", "Au", "Au", "Au", "Au", "Au", "Au", "Au", "Au", "Au", "Au", "Au", "Au", "Au", "Au", "Au", "Au", "Au", "Au", "Au", "Au", "Au"], "positions_angstrom": [[11.996, -3.642, 5.5], [10.552, -1.02, 5.5], [9.107, 1.602, 5.5], [11.933, -1.969, 5.593], [10.489, 0.654, 5.593], [13.378, -4.591, 5.593], [8.594, -5.518, 5.824], [7.15, -2.896, 5.824], [5.706, -0.274, 5.824], [3.915, -6.386, 6.111], [2.47, -3.764, 6.111], [1.026, -1.142, 6.111], [5.321, -7.32, 6.35], [3.877, -4.698, 6.35], [2.433, -2.076, 6.35], [10.059, -3.001, 6.282], [8.615, -0.379, 6.282], [11.503, -5.623, 6.282], [6.802, -6.506, 6.819], [5.358, -3.884, 6.819], [3.913, -1.261, 6.819], [6.782, -4.808, 7.11], [5.338, -2.186, 7.11], [3.894, 0.436, 7.11], [13.049, -3.064, 7.319], [11.605, -0.442, 7.319], [10.161, 2.18, 7.319], [8.248, -4.002, 7.637], [6.804, -1.379, 7.637], [5.36, 1.243, 7.637], [9.684, -4.919, 7.9], [8.24, -2.297, 7.9], [6.796, 0.325, 7.9], [4.964, -5.809, 8.029], [3.52, -3.187, 8.029], [2.075, -0.565, 8.029], [11.133, -4.122, 8.394], [9.688, -1.499, 8.394], [8.244, 1.123, 8.394], [11.116, -2.422, 8.673], [9.672, 0.2, 8.673], [12.56, -5.044, 8.673], [7.81, -5.951, 8.899], [6.365, -3.329, 8.899], [4.921, -0.707, 8.899], [12.57, -1.62, 9.158], [11.126, 1.002, 9.158], [14.014, -4.242, 9.158], [4.493, -7.778, 9.417], [3.049, -5.156, 9.417], [1.605, -2.534, 9.417], [9.255, -3.437, 9.67], [7.798, -0.827, 9.722], [10.705, -6.07, 9.677], [5.929, -6.98, 9.946], [4.494, -4.356, 9.929], [3.045, -1.733, 9.93], [5.93, -5.271, 10.232], [4.49, -2.644, 10.189], [3.041, -0.021, 10.234], [12.131, -3.569, 10.417], [10.656, -0.963, 10.446], [9.201, 1.666, 10.466], [7.38, -4.47, 10.728], [5.931, -1.85, 10.714], [4.491, 0.777, 10.734], [8.811, -5.389, 11.043], [7.364, -2.766, 10.99], [5.922, -0.147, 10.997], [4.052, -6.296, 11.232], [2.636, -3.684, 11.224], [1.163, -1.052, 11.204], [10.288, -4.58, 11.449], [8.822, -1.96, 11.498], [7.384, 0.652, 11.515], [10.292, -2.871, 11.713], [8.858, -0.241, 11.661], [11.729, -5.483, 11.714], [6.951, -6.379, 12.129], [5.533, -3.734, 12.094], [4.11, -1.143, 12.093], [11.738, -2.059, 12.188], [10.294, 0.553, 12.193], [13.173, -4.677, 12.194], [13.202, -2.966, 12.354], [11.758, -0.347, 12.273], [10.287, 2.268, 12.32], [8.577, -3.757, 12.802], [7.783, -0.832, 13.372], [10.093, -6.491, 12.848], [5.053, -7.407, 12.955], [3.65, -4.77, 12.977], [2.196, -2.171, 12.963], [5.008, -5.737, 13.269], [3.627, -3.09, 13.208], [2.118, -0.489, 13.213], [11.57, -3.841, 13.566], [11.144, -0.707, 14.221], [10.204, 1.933, 14.398], [12.553, -10.497, 15.088], [13.425, -7.895, 15.471], [12.512, -5.128, 15.594], [16.293, -10.276, 15.679], [17.077, -6.751, 15.2], [15.711, -3.951, 15.382], [18.872, -9.195, 15.285], [19.095, -4.786, 14.274], [17.72, -2.168, 14.277], [20.759, -7.336, 14.137], [10.695, -7.604, 15.177], [9.694, -4.965, 14.931], [8.172, -4.487, 17.332], [11.957, -9.545, 17.567], [11.522, -6.745, 17.649], [10.862, -3.968, 17.611], [14.786, -8.936, 17.613], [14.403, -6.037, 17.461], [13.824, -3.215, 17.552], [17.531, -8.171, 17.531], [17.074, -5.226, 17.513], [16.461, -2.226, 17.401], [20.201, -7.341, 17.121], [19.704, -4.59, 17.2], [13.675, -10.632, 19.623], [13.145, -7.792, 19.623], [12.614, -4.951, 19.623], [16.416, -9.977, 19.623], [15.886, -7.136, 19.623], [15.356, -4.295, 19.623], [19.158, -9.321, 19.623], [18.627, -6.48, 19.623], [18.097, -3.64, 19.623], [21.899, -8.666, 19.623], [10.403, -8.447, 19.623], [9.873, -5.606, 19.623], [8.237, -4.514, 21.673], [12.039, -9.54, 21.673], [11.509, -6.699, 21.673], [10.978, -3.858, 21.673], [14.781, -8.884, 21.673], [14.25, -6.044, 21.673], [13.72, -3.203, 21.673], [17.522, -8.229, 21.673], [16.992, -5.388, 21.673], [16.461, -2.547, 21.673], [20.263, -7.573, 21.673], [19.733, -4.732, 21.673]]}, "work_of_adhesion_is_capped": "The calculated work to part is larger than the metal's own work of cohesion, so the work of adhesion is the latter. The work to part is the interface's, and a margin of under about 0.1 J/m² doesn't settle which would break first.", "notes_on_the_results": {"warnings": ["The first layer's atoms have moved sideways against one another by 0.9 Å in rms, so that layer has turned or rearranged under the rest of the film, and the results are for that structure. In PET-MAD this placing takes 2.50 J/m² to part, against a median of 2.43 for all 16.", "The ceramic's top, from which the height is taken, is at its highest Al, and 0.27 Å above the bare face's. Of the atoms in its outer 1 Å, 3 of 4 Al have risen by 0.27 to 0.59 Å and 3 of 3 B have risen by 0.16 to 0.22 Å. The rest have kept their heights within 0.1 Å.", "Relaxed from where they part, the two sides would give 3.09 J/m². The work to part is less, since a side lies lower when it's relaxed as it was first made.", "In every placing that PET-MAD tried, some atom left its layer, so this interface is not abrupt.", "By PET-MAD's energies of known phases, these two would react, by 0.17 eV an atom. This is their contact before any new phase has grown."]}, "run_times": ["search of a film's placings with PET-MAD (147 atoms): 151 s on 16 vCPUs (Intel Xeon).", "r²SCAN+rVV10 relaxation of a slab, 5 runs (48 to 147 atoms): 117 to 1,329 s each on 16 vCPUs (Intel Xeon)."]}